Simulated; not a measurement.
{"formula": "RuRhGa2", "space_group": "Fm-3m", "property": "relaxed structure and formation energy", "method": {"name": "r²SCAN", "program": "dft", "known_error": "On alloys and other crystals with few anions or none in our tests, it missed measured formation enthalpies by 0.05 eV per atom and volumes by 1.5% on average. Its competing phases and elements may have used one too. Put on one zero, their energies agreed within 0.13 meV per atom in nine of ten, but about one magnetic run in fifty ended in another state."}, "notes": ["A learned potential took the relaxation's first steps, and DFT finished it. No distortion of lower symmetry was looked for, except any that an order of spins or orbitals brings, so the crystal may be unstable against one.", "The hull is built from a list of measured and predicted phases of these elements, in the same method. Most of those were relaxed by a learned potential and then loosely by DFT, which in a few left the potential's cell as it was.", "In our tests the cohesive energies of 22 transition metals missed by 0.4 eV per atom on average, and a compound carries its elements' errors in proportion.", "The states at the Fermi level are averaged over about 0.1 eV.", "The formation energy is relative to hcp Ru, fcc Rh and α-Ga.", "Our list of phases has no other structure of this formula, so none was compared.", "The relaxed crystal is itself among the listed phases, one from the Materials Project."], "values": {"formation_energy_eV_per_atom": -0.578, "energy_above_hull_meV_per_atom": 0, "cohesive_energy_eV_per_atom": 4.93, "band_gap_eV": 0.0, "states_at_fermi_level_per_eV_per_atom": 0.25, "unenhanced_sommerfeld_coefficient_mJ_per_K2_per_mol_of_atoms": 0.6, "density_g_per_cm3": 10.61, "volume_Å3_per_atom": 13.44, "magnetic_order": "none", "dimensions_of_bonding": 3, "is_polar": false, "nearest_neighbours_Å": {"Rh–Ga": 2.59, "Ru–Ga": 2.59}, "neighbours": {"Ru": "8 Ga at 2.59 Å and 6 Rh at 3.00 Å", "Rh": "8 Ga at 2.59 Å and 6 Ru at 3.00 Å", "Ga": "4 Ru at 2.59 Å, 4 Rh at 2.59 Å and 6 Ga at 3.00 Å"}, "lowest_mixture_of_other_formulas": [{"formula": "Ru2RhGa3", "space_group": "Cmmm", "share_of_atoms": 0.5, "formation_energy_eV_per_atom": -0.493, "structure_is_by_analogy": true}, {"formula": "RuRh2Ga3", "space_group": "P-3m1", "share_of_atoms": 0.5, "formation_energy_eV_per_atom": -0.643, "structure_is_by_analogy": true}], "energy_above_that_mixture_meV_per_atom": -10}, "structure": {"cell": {"a": 5.991}, "sites": [["Ru", "4a", 0, 0, 0], ["Rh", "4b", 0.5, 0.5, 0.5], ["Ga", "8c", 0.25, 0.25, 0.25]], "relaxed_in": "r²SCAN", "before_relaxation": {"source": "a calculated one from the Open Quantum Materials Database", "space_group": "Fm-3m", "cell": {"a": 6.054}, "sites": [["Ru", "4a", 0, 0, 0], ["Rh", "4b", 0.5, 0.5, 0.5], ["Ga", "8c", 0.25, 0.25, 0.25]]}}, "notes_on_the_results": {"notes": ["No lower state came from starting with parallel spins."]}, "run_times": {"relaxation_and_ground_state": ["The learned potential PET-MAD, first guess at the structure, which DFT may not use (4 atoms): 12 s on 4 vCPUs (Intel Xeon).", "r²SCAN single point, 4 runs (4 atoms): from 4 s (9×9×9 k-mesh, light settings) to 11 s (9×9×9 k-mesh, spin-polarised, light settings) on 4 vCPUs (AMD EPYC), summing to 26 s.", "r²SCAN relaxation, 2 runs (4 atoms): 8 s (9×9×9 k-mesh, 5 steps) and 13 s (16×16×16 k-mesh, 4 steps) on 4 vCPUs (AMD EPYC).", "r²SCAN single point with band energies (4 atoms, 9×9×9 k-mesh, bands at 145 k-points): 7 s on 4 vCPUs (AMD EPYC).", "Together these used 4.4 vCPU-minutes."]}}